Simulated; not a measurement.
{"formula": "Tm2MgSe4", "space_group": "Fd-3m", "property": "orbital make-up of the electronic states", "method": {"name": "r²SCAN+rVV10, with Löwdin's projections of the states", "program": "our DFT code", "known_error": "In our tests on 61 crystals, our DFT code and VASP agreed within 0.05 eV on a centre and 1 point on a share nine times in ten, but another choice of orbitals often changes a share by 10 to 60% of itself, and typically moves a centre by 0.1 eV, or by 0.3 for an early metal's d and 0.7 for a metal's p."}, "notes": ["Our DFT code projects the states on free atoms' orbitals, made orthogonal by Löwdin's method, and our own script averages over energy, so counts and shares are approximate.", "A shell's centre is the mean energy of the middle 80% of its filled states, over all its element's atoms, and its marks are the means around their 10% and 90% points. Its count includes its share of the bonds, so a formally empty shell has one too.", "Energies are from the valence-band top, and states are counted down to −17 eV. A shell may have gaps between its marks, so its centre is a mean and needn't be a level. Weight in a distant band can pull a mark far out, and the centre too.", "The shares of the highest filled and the lowest empty state are means over any states that are degenerate with them. Those within 0.3 eV can differ, since a flatter band nearby can outweigh that state.", "The rest of the states lies in shells that aren't named, such as most elements' outer s, or in no orbital, as between the atoms. Most metals' empty p shells aren't projected on, so their neighbours' counts and shares take in part of that weight.", "The d shell of Tm is wide enough to take in part of the neighbours' states, so its weight in the filled states can be too high.", "These states are calculated without spin–orbit coupling, which would split Se 4p.", "The remaining notes are on the crystal's structure and ground state.", "Tm is calculated as trivalent, with its 4f electrons held in the core, so their moment and levels are left out. Its PAW file is pslibrary's, regenerated with an added f projector that was set by agreement with VASP.", "Tm's empty 4f level may really lie below the conduction band, and narrow the gap.", "The gap in r²SCAN+rVV10 is typically 20 to 30% too narrow, by our tests."], "caution": "The crystal's structure or ground state is in some doubt; see the notes after the results.", "values": {"filled_shells": {"Tm 5d": {"electrons_per_atom": 1.8, "centre_eV": null, "lower_mark_eV": null, "upper_mark_eV": -1.2}, "Se 4p": {"electrons_per_atom": 4.9, "centre_eV": -1.85, "lower_mark_eV": -3.4, "upper_mark_eV": -0.6}}, "shares_within_0.3_eV_of_the_valence_band_top_percent": {"Se 4p": 95, "Tm 5d": 3, "the rest": 2}, "shares_within_0.3_eV_of_the_conduction_band_bottom_percent": {"Tm 5d": 65, "Se 4p": 6, "the rest": 30}, "shares_of_the_highest_filled_state_percent": {"Se 4p": 99, "the rest": 1}, "shares_of_the_lowest_empty_state_percent": {"Tm 5d": 64, "Se 4p": 2, "the rest": 33}}, "structure": {"origin_choice": 2, "cell": {"a": 11.449}, "sites": [["Tm", "16c", 0, 0, 0], ["Mg", "8b", 0.375, 0.375, 0.375], ["Se", "32e", 0.2449, 0.2449, 0.2449]], "relaxed_in": "r²SCAN+rVV10", "starting_structure": "a calculated one from the Materials Project"}, "ground_state": {"method": "r²SCAN+rVV10", "program": "our DFT code", "energy_above_hull_meV_per_atom": 1, "magnetic_order_without_4f_moments": "none"}, "notes_on_the_results": {"notes": ["Part of Tm 5d lies far down, among the s bands, which pull its lower mark down to −11.9 eV, and can pull its centre too, which comes out at −3.14 eV, so neither is given as a value.", "The remaining notes are on the crystal's structure and ground state.", "Learned potentials relaxed some other structures of this formula and put them higher, and DFT didn't calculate them, so one may still be lower."]}, "run_times": {"this_property": ["Our DFT code, r²SCAN+rVV10 single point with density of states (14 atoms, 4×4×4 k-mesh, 9×9×9 k-mesh for the density of states): 19 s on 16 vCPUs (AMD EPYC)."]}}